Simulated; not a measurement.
{"formula": "YZn2Ge", "space_group": "P4/mmm", "property": "relaxed structure and formation energy", "method": {"name": "r²SCAN", "program": "dft", "known_error": "On alloys and other crystals with few anions or none in our tests, it missed measured formation enthalpies by 0.05 eV per atom and volumes by 1.5% on average. Its competing phases and elements may have used any of our builds. Put on one zero, their energies agreed within 0.13 meV per atom in nine of ten, but about one magnetic run in fifty ended in another state."}, "notes": ["A learned potential took the relaxation's first steps, and DFT finished it. No distortion of lower symmetry was looked for, except any that an order of spins or orbitals brings, so the crystal may be unstable against one.", "The hull is built from a list of measured and predicted phases of these elements, in the same method. Most of those were relaxed by a learned potential and then loosely by DFT, which in a few left the potential's cell as it was.", "In our tests the cohesive energies of 22 transition metals missed by 0.4 eV per atom on average, and a compound carries its elements' errors in proportion.", "The states at the Fermi level are averaged over about 0.1 eV.", "The formation energy is relative to hcp Y (ferromagnetic in r²SCAN, unlike the real metal; the moments lower that metal by about 40 meV per Y atom), hcp Zn and diamond Ge.", "Our list of phases has no other structure of this formula, so none was compared."], "structure": {"cell": {"a": 4.119, "c": 4.394}, "sites": [["Y", "1a", 0, 0, 0], ["Zn", "2e", 0, 0.5, 0.5], ["Ge", "1c", 0.5, 0.5, 0]], "relaxed_in": "r²SCAN", "before_relaxation": {"source": "a calculated one from the Alexandria database", "space_group": "P4/mmm", "cell": {"a": 4.141, "c": 4.438}, "sites": [["Y", "1a", 0, 0, 0], ["Zn", "2e", 0, 0.5, 0.5], ["Ge", "1c", 0.5, 0.5, 0]]}}, "values": {"formation_energy_eV_per_atom": -0.42, "energy_above_hull_meV_per_atom": 177, "cohesive_energy_eV_per_atom": 3.16, "band_gap_eV": 0.0, "states_at_fermi_level_per_eV_per_atom": 0.26, "unenhanced_sommerfeld_coefficient_mJ_per_K2_per_mol_of_atoms": 0.61, "density_g_per_cm3": 6.51, "volume_Å3_per_atom": 18.63, "magnetic_order": "none", "dimensions_of_bonding": 3, "is_polar": false, "nearest_neighbours_Å": {"Y–Ge": 2.91, "Zn–Zn": 2.91}, "neighbours": {"Y": "4 Ge at 2.91 Å and 8 Zn at 3.01 Å [cuboctahedron]", "Zn": "4 Zn at 2.91 Å, 4 Y at 3.01 Å and 4 Ge at 3.01 Å [cuboctahedron]", "Ge": "4 Y at 2.91 Å and 8 Zn at 3.01 Å [cuboctahedron]"}, "lowest_mixture_of_other_formulas": [{"formula": "YZnGe", "space_group": "P6_3/mmc", "share_of_atoms": 0.469, "formation_energy_eV_per_atom": -0.776, "structure_is_from": "the Materials Project"}, {"formula": "Y2Zn17", "space_group": "R-3m", "share_of_atoms": 0.297, "formation_energy_eV_per_atom": -0.283, "structure_is_from": "the Materials Project"}, {"formula": "Y4Zn5Ge6", "space_group": "Cmc2_1", "share_of_atoms": 0.234, "formation_energy_eV_per_atom": -0.639, "structure_is_from": "the Materials Project"}], "energy_above_that_mixture_meV_per_atom": 177}, "notes_on_the_results": {"notes": ["No lower state came from starting with parallel or opposed spins."]}, "run_times": {"relaxation_and_ground_state": ["The learned potential PET-MAD, first guess at the structure, which DFT may not use (4 atoms): 14 s on 4 vCPUs (AMD EPYC).", "r²SCAN single point, 10 runs: from 4 s (4 atoms, 400 k-points, light settings) to 14 s (4 atoms, 128 k-points, spin-polarised) on 4 vCPUs, summing to 71 s.", "r²SCAN relaxation (4 atoms, 490 k-points, 5 steps): 10 s on 4 vCPUs (AMD EPYC).", "r²SCAN relaxation (4 atoms, 2,816 k-points, 4 steps): 8 s on 16 vCPUs (AMD EPYC).", "r²SCAN single point with band energies (4 atoms, 588 k-points, bands at 250 k-points): 9 s on 4 vCPUs (AMD EPYC).", "Together these used 9.1 vCPU-minutes."]}}